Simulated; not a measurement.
{"formula": "SrV2F12", "space_group": "P-4m2", "property": "Seebeck coefficient against doping and temperature", "of": {"carriers": "holes"}, "method": {"name": "Boltzmann equation at a constant relaxation time, on HSE06's bands with spin–orbit coupling, as our own script fitted them to its levels and r²SCAN's", "program": "The DFT code and BoltzTraP2 26.3.1", "known_error": "In our only tests with gaps over 1 eV in r²SCAN, on three oxides and TiCoSb, whose gaps reach 2.2 eV, it fell short of all 14 measured coefficients, typically by a third. Our checks add no k-points between the lines that a note describes, so a value can occasionally be off by several times what they show, above all where many bands cross near an edge, as in a supercell."}, "notes": ["Each mass is that of one parabolic band with as many holes and the same conductivity or Seebeck coefficient.", "The values without an axis are for grains of all orientations side by side.", "While one sign of carrier conducts, the coefficient depends on how the relaxation time changes with energy, and not on its length. The second set of values has scattering in proportion to the density of states, which in doped crystals missed measurements by more, nearly always falling short, and sometimes had the wrong sign.", "Doping only moves the Fermi level in the static crystal's bands, which is crude at 10²¹ per cm³. Phonon drag and polarons are left out, and whether the crystal can be so doped or so heated isn't calculated.", "The remaining notes are on the crystal's structure and ground state.", "The gap of a halide in r²SCAN+rVV10 is typically 25 to 35% too narrow, by our tests."], "caution": "Some of these results are doubtful; see the notes after them.", "structure": {"cell": {"a": 5.224, "c": 8.033}, "sites": [["Sr", "1a", 0, 0, 0], ["V", "2g", 0, 0.5, 0.2717], ["F", "2g", 0, 0.5, 0.033], ["F", "2g", 0, 0.5, 0.4843], ["F", "8l", 0.2343, 0.2582, 0.2469]], "relaxed_in": "r²SCAN+rVV10", "starting_structure": "a calculated one, made by putting other elements into a structure from the Materials Project or the Crystallography Open Database and relaxing it with the learned potential PET-OMat"}, "values": {"net_doping_per_cm3": [1e+18, 1e+19, 1e+20, 1e+21], "seebeck_coefficient_microvolt_per_K": {"300 K": [788, 589, 391, 199], "600 K": [899, 701, 503, 309], "900 K": [961, 762, 564, 368]}, "seebeck_coefficient_with_scattering_by_density_of_states_microvolt_per_K": {"300 K": [745, 547, 350, 169], "600 K": [924, 726, 528, 340], "900 K": [966, 767, 569, 372]}, "seebeck_coefficient_by_axis_microvolt_per_K": {"a": {"300 K": [815, 617, 421, 242], "600 K": [976, 778, 580, 385], "900 K": [1009, 811, 612, 414]}, "c": {"300 K": [775, 576, 378, 180], "600 K": [814, 616, 417, 216], "900 K": [842, 644, 445, 245]}}, "conductivity_over_relaxation_time_1e18_per_ohm_m_s": {"300 K": [0.0011, 0.011, 0.11, 0.99], "600 K": [0.00074, 0.0074, 0.074, 0.71], "900 K": [0.00074, 0.0074, 0.074, 0.73]}, "conductivity_over_relaxation_time_by_axis_1e18_per_ohm_m_s": {"a": {"300 K": [0.00054, 0.0054, 0.053, 0.47], "600 K": [0.00058, 0.0058, 0.058, 0.59], "900 K": [0.00078, 0.0078, 0.079, 0.8]}, "c": {"300 K": [0.0024, 0.024, 0.23, 2.0], "600 K": [0.0011, 0.011, 0.1, 0.95], "900 K": [0.00064, 0.0064, 0.064, 0.6]}}, "fermi_level_below_the_valence_band_top_eV": {"300 K": [-0.19, -0.13, -0.07, 0.0], "600 K": [-0.43, -0.31, -0.19, -0.07], "900 K": [-0.68, -0.51, -0.33, -0.14]}, "conductivity_mass_in_electron_masses": {"300 K": [25, 25, 25, 29], "600 K": [38, 38, 38, 40], "900 K": [38, 38, 38, 38]}, "seebeck_mass_in_electron_masses": {"300 K": [9.8, 9.7, 9.7, 9.6], "600 K": [12, 12, 12, 12], "900 K": [12, 12, 12, 13]}, "highest_power_factor_over_relaxation_time_1e10_W_per_m_K2_s": {"300 K": 3.9, "600 K": 6.8, "900 K": 9.9}, "doping_at_that_power_factor_per_cm3": {"300 K": 1e+21, "600 K": 1e+21, "900 K": 1e+21}, "seebeck_coefficient_at_that_power_factor_microvolt_per_K": {"300 K": 199, "600 K": 309, "900 K": 368}, "gap_of_these_bands_eV": 4.82}, "ground_state": {"method": "r²SCAN+rVV10", "program": "dft", "energy_above_hull_meV_per_atom": 55, "magnetic_order": "none"}, "notes_on_the_results": {"notes": ["The holes are so heavy that they may hop rather than move in bands, which the calculation assumes.", "The bands are r²SCAN's, corrected by a fit to HSE06's own levels at 35 k-points. Near the edges the fit misses a point that is left out of it by about 2 meV, on average.", "The bands have a gap of 4.82 eV, against a gap of 3.31 eV in r²SCAN with spin–orbit coupling.", "Within 0.3 eV of their top, the valence bands have maxima at M (one valley), at Γ (one valley, 0.07 eV lower), at Γ (one valley, shared by 2 bands, 0.12 eV lower), at X (2 valleys, in one spin–orbit branch, 0.26 eV lower) and further off at other points. Valleys with a barrier of under 15 meV between them count as one. Where the coupling parts the spins, a valley that is named for a point may lie beside it. Where two bands cross, the interpolation can make the crossing look like a valley.", "The sums count the calculated bands' states within 1.2 eV of the band edges, with BoltzTraP2's limit on the Fermi function's argument (fd._FD_XMAX) set to 60. For the second set, our script finds the mean squared velocity at each energy in bins of 0.005 meV, on up to eight randomly shifted k-meshes.", "BoltzTraP2 interpolated the bands from 110 k-points that symmetry leaves distinct, and misses further points near the edges by about 1 meV. The crystal's lattice planes lie up to 8.0 Å apart, so each k-point near a band edge was put on a line of 20 across the zone, at right angles to those planes. As a check, the sums were repeated with lines of half as many, and with a Fourier series that is smoother from one line to the next, each time with other random shifts. That changes the given tables of Seebeck coefficients and conductivities by 1% or less, with a coefficient's size taken as at least 86 μV/K and at most 500.", "The highest power factor is sought among the dopings of 10¹⁷ to 10²¹ per cm³ that give the coefficient the carriers' own sign, and leave the Fermi level within 0.5 eV of the gap. At 300, 600 and 900 K it is still rising at one of those limits.", "The remaining notes are on the crystal's structure and ground state.", "The crystal lies 55 meV per atom above another structure of this formula, one built by analogy with a form of MgCr₂F₁₂, in space group P-1."]}, "run_times": {"this_property": ["r²SCAN single point, 2 runs (15 atoms): 8 s (36 k-points) and 22 s (245 k-points) on 4 vCPUs (AMD EPYC).", "r²SCAN single point with band energies, 2 runs (15 atoms, 36 k-points): 9 s (bands at 9 k-points) and 13 s (bands at 41 k-points) on 4 vCPUs (AMD EPYC).", "r²SCAN+SOC single point with band energies, 3 runs (15 atoms, 36 k-points): from 8 s (bands at 6 k-points) to 31 s (bands at 30 k-points) on 16 vCPUs, summing to 69 s.", "Gaussian-process model of a hybrid's correction to the bands, 3 runs: 2 s each on 4 vCPUs (AMD EPYC), summing to 6 s.", "HSE06+SOC single point with band energies, 2 runs (15 atoms, 18 k-points, light settings): 2.1 min (bands at 11 k-points) and 5.5 min (bands at 18 k-points) on 16 vCPUs (Intel Xeon).", "r²SCAN+SOC single point with band energies (15 atoms, 36 k-points, bands at 86 k-points): 86 s on 16 vCPUs (Intel Xeon).", "BoltzTraP2, band interpolation and Boltzmann transport, 3 runs (15 atoms, 44 bands): from 37 s to 49 s (both of those: 110 irreducible k-points) on 4 vCPUs (AMD EPYC), summing to 2.1 min.", "BoltzTraP2, band interpolation and search for valleys (15 atoms, 44 bands, 30 irreducible k-points): 3 s on 4 vCPUs (AMD EPYC).", "Together these used 2.9 vCPU-hours."]}}